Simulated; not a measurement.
{"material": "amorphous In₉₁Mg₉ oxide", "nominal_atomic_percent": {"In": 37.07, "Mg": 3.67, "O": 59.27}, "how_its_cells_were_made": "The learned potential PET-MAD-S 1.6 cooled 6 melts of about 102 atoms (starting temperature 3000 to 3400 K) at 67 to 220 K/ps, with its pressure corrected to DFT's, to 45% of their starting temperature, and then to 300 K in a few ps. VASP, in r²SCAN+rVV10 without spin, then relaxed each glass's atoms and volume at 0 K. Springs kept the hot anions from pairing. So fast a quench leaves more disorder than a real glass has, and the composition may really crystallise or unmix.", "cell": "Number 1 of 6. One cell's values scatter about the glass's.", "atoms_in_the_cell": {"In": 38, "Mg": 4, "O": 61}, "structure": {"method": "A learned potential's quench, last relaxed in r²SCAN+rVV10 by our DFT code.", "cubic_cell_side_angstrom": 10.997, "positions_angstrom": {"In": [[4.75, 7.5, 10.26], [9.19, 5.79, 4.58], [5.81, 1.86, 6.74], [0.02, 0.11, 8.3], [8.87, 0.67, 0.59], [3.77, 4.89, 2.17], [4.31, 5.9, 7.13], [9.78, 8.7, 3.25], [2.66, 2.19, 8.18], [7.5, 9.92, 8.93], [7.48, 5.03, 7.21], [7.15, 6.23, 2.09], [0.53, 2.72, 10.72], [2.2, 8.46, 1.95], [0.76, 0.53, 2.94], [7.71, 6.7, 10.16], [9.35, 10.53, 5.73], [1.33, 8.58, 5.71], [1.38, 5.54, 4.54], [10.91, 5.92, 1.25], [2.3, 2.53, 5.07], [9.47, 7.77, 7.48], [9.79, 3.18, 2.63], [5.68, 4.16, 9.74], [10.45, 2.6, 6.12], [2.34, 10.5, 10.53], [6.92, 8.48, 5.26], [2.72, 4.94, 10.12], [1.61, 7.75, 9.01], [5.31, 0.58, 10.09], [10.86, 4.77, 8.01], [4.29, 10.58, 4.03], [6.82, 2.94, 1.34], [10.08, 8.72, 0.09], [4.37, 9.65, 7.4], [4.18, 7.3, 4.26], [6.58, 9.61, 1.79], [3.82, 1.89, 1.68]], "Mg": [[7.16, 0.94, 3.86], [8.32, 1.84, 8.69], [8.85, 4.03, 10.22], [6.1, 4.08, 4.27]], "O": [[10.18, 4.06, 0.68], [5.21, 2.5, 10.97], [6.96, 10.64, 0.02], [2.44, 3.4, 0.83], [2.77, 9.07, 4.07], [3.96, 0.12, 0.65], [7.96, 4.53, 3.21], [3.98, 4.01, 8.57], [3.0, 8.47, 10.94], [0.56, 9.39, 9.76], [10.73, 5.04, 3.22], [2.74, 4.12, 3.84], [7.17, 4.82, 0.29], [6.1, 6.14, 8.89], [5.7, 0.38, 2.69], [10.99, 2.16, 4.12], [10.72, 1.54, 1.35], [5.55, 8.78, 3.5], [10.72, 9.46, 6.94], [6.93, 3.3, 8.21], [5.74, 4.94, 6.03], [8.79, 8.33, 9.42], [9.32, 4.39, 6.2], [9.04, 6.84, 0.79], [6.38, 7.73, 0.7], [3.68, 0.33, 8.77], [0.16, 7.93, 1.81], [3.81, 2.3, 6.42], [1.06, 6.23, 10.54], [6.8, 2.38, 5.06], [5.16, 3.26, 2.6], [5.11, 7.88, 6.19], [1.4, 10.29, 1.45], [8.0, 10.13, 4.23], [1.12, 1.38, 6.82], [1.03, 4.09, 6.12], [2.38, 9.08, 7.44], [2.75, 6.62, 5.71], [10.91, 7.28, 4.76], [8.14, 6.8, 6.18], [5.49, 9.14, 9.11], [8.91, 5.55, 8.83], [2.79, 1.11, 3.49], [5.21, 10.8, 5.88], [10.94, 10.11, 4.27], [2.63, 6.61, 2.76], [9.28, 1.14, 6.96], [3.36, 6.67, 8.81], [9.28, 0.1, 9.53], [7.98, 9.34, 6.93], [5.4, 5.86, 3.26], [8.21, 1.77, 2.42], [8.15, 7.42, 3.57], [8.94, 9.74, 1.55], [1.3, 1.11, 9.67], [9.98, 3.01, 8.92], [4.39, 5.54, 0.23], [6.59, 0.74, 8.37], [0.29, 6.78, 7.67], [8.01, 2.33, 10.69], [1.42, 3.77, 9.06]]}}, "density": {"method": "The volume that VASP's r²SCAN+rVV10 gave after the learned potential's quench.", "known_error": "It was 4% from the measured density (root mean square) in 45 oxide glasses and dense films.", "g_per_cm3": 6.79}, "thermal_conductivity": {"method": "Calculated by the harmonic theory of Allen and Feldman, in r²SCAN+rVV10 without spin, by our plane-wave PAW DFT code. That relaxed the cell's atoms again at its volume, to 0.003 eV/Å, and found its force constants by perturbation theory, at 500 eV and Γ. They were interpolated to 4×4×4 wavevectors, with the long-ranged forces of the Born charges. A mode's diffusivity sums its couplings to the others by the heat flux, and we gave that sum's delta function a Gaussian's standard deviation of 1 meV, which is four spacings of the lower half of the modes. The modes have Bose–Einstein statistics, and the structure is frozen at every temperature. Anharmonicity, the long free paths of sound waves, any electrons' heat and a film's interfaces are left out.", "known_error": "It usually reads low, and it failed its check on films. For about 55 bulk oxide glasses at room temperature, it gave a median 0.8 of the measured value, and 0.65 to 1.1 for eight in ten. About a quarter of those were measured as diffusivities, which we multiplied by our own heat capacities. For 19 oxide and nitride films the median was 0.8 too, but that range was 0.5 to 1.6, and it predicted the changes between one laboratory's films no better than assuming none. In–Zn and In–Ga–Zn oxides read 0.45 to 0.75, and no oxide of Hf or Zr could be checked. Other temperatures are nearly unchecked, and the cold values can be much lower still, as Si₃N₄'s was at 100 K.", "at_300_k_w_per_m_k": 0.844, "along_x_y_and_z_at_300_k_w_per_m_k": [0.843, 0.858, 0.832], "by_temperature_w_per_m_k": {"100 K": 0.46, "150 K": 0.614, "200 K": 0.722, "250 K": 0.795, "300 K": 0.844, "400 K": 0.903, "500 K": 0.935, "600 K": 0.953}}, "dielectric_response": {"method": "Perturbation theory in r²SCAN+rVV10 by our DFT code, on a shifted 2×2×2 mesh, with the ions' part from the harmonic modes at Γ. One soft mode can dominate that part in a cell.", "known_error": "These weren't themselves checked against measurements. In 356 oxide cells both constants were a median 2% above those of a method in VASP, whose static constant erred by about 25% against measured oxides. That one was 1.6 to 1.8 times too high for five of nine films with much La or Zr, and only 0.4 to 0.6 of the four highest measured constants, those of Nb₂O₅, SrTa₂O₆, LaLuO₃ and a bismuth borate.", "electronic_dielectric_constant": 4.51, "static_dielectric_constant": 16.8, "mean_born_charges_e": {"In": 3.26, "Mg": 2.09, "O": -2.17}}, "notes_on_the_results": {"remarks": ["3 of the 6 melts showed Bragg peaks at first, and ended amorphous only when cooled again, faster."]}, "run_times": ["r²SCAN+rVV10 relaxation, perturbation theory with a field and Allen–Feldman sums in our DFT code (103 atoms): 673 s on 16 vCPUs (AMD EPYC)."]}